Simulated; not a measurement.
{"material": "amorphous Al₀.₇Si₀.₃N₁.₁ on 4H-SiC", "family": "amorphous insulators on GaN and silicon carbide", "design": {"channel": "4H-SiC", "host": "Al", "guest": "Si", "share": 0.3, "nitrogen": 1}, "what": "one periodic stack of amorphous Al₀.₇Si₀.₃N₁.₁ and 4H-SiC(0001), with two interfaces", "formula": "Al42C120H24N74Si138", "method": "Quenched from the melt with the learned potential PET-MAD, and partly relaxed in r²SCAN with the channel's inner planes held. The barriers use this stack's line-up, HSE06 edges for the channel, and dielectric-dependent PBE0 edges for the vibrating glass. The channel is two mirrored halves, whose backs are capped with hydrogen and face each other across a gap.", "check_against_measurements": {"summary": "Barriers for holes were compared with 18 photoemission values from three groups, mostly of simple oxides on GaN. A change of insulator within one group's values was 0.63 eV off, against 1.03 eV for predicting no change, but among the metal oxides alone it was hardly better than predicting no change. Barriers for electrons failed the same check (1.6 eV off, no better than no change), and oxynitrides, the interface's own dipole and the other properties are unchecked.", "properties": {"barrier for holes": {"bar": "missed, with an error in a change of 0.63 eV, where 0.5 was allowed and predicting no change gives 1.03", "least_change_taken_as_resolved": "0.65 eV"}}, "failed": {"barrier for electrons": "an error in a change of 1.63 eV, against a bar of 0.50 and 1.60 for predicting no change"}}, "known_limit": "Against 12 measured cases on GaN and SiC, ten of this method's conduction edges were within about 0.8 eV, as often high as low. MgO's was about 3 eV too low, and that of an oxide of Al and Ti 1.5 eV too high. So a change in the barrier for electrons between insulators was no better than predicting none.", "caveats": ["By our own rule, a cell is partly crystallised if its cations' strongest Bragg peak is over half a perfect crystal's. Glassy ones have 0.15 to 0.4 of it, and some lie between.", "The hybrid's gaps of these glasses can miss those of real films by about 2 eV either way. Silica's is 9.9 eV against a measured 8.9 (Afanas'ev and Stesmans, 2000), and MgO's barriers on GaN are 2.3 eV for holes and 0.1 for electrons, against a measured 1.2 and 2.8 (Supardan and colleagues, 2019)."], "quench_ps": 13.8, "partly_crystallised": false, "strongest_bragg_peak_of_the_cations": 0.313, "barriers_ev": {"electrons": 0.381, "holes": 0.697}, "r2scan_gap_at_one_k_point_ev": 2.04, "largest_force_left_ev_angstrom": 0.02, "structure_from_learned_potential": {"lattice_angstrom": [[9.228, 5.328, 0.0], [-9.228, 5.328, 0.0], [0.0, 0.0, 45.278]], "sites_fractional": [["Si", 0.0085, 0.5125, 0.6049], ["Si", 0.1736, 0.845, 0.6058], ["Si", 0.0084, 0.0144, 0.6069], ["Si", 0.171, 0.3451, 0.6057], ["Si", 0.338, 0.6779, 0.6067], ["Si", 0.339, 0.176, 0.6058], ["Si", 0.5066, 0.5099, 0.6069], ["Si", 0.6721, 0.8426, 0.6063], ["Si", 0.5066, 0.0112, 0.6055], ["Si", 0.6733, 0.3428, 0.6056], ["Si", 0.8392, 0.6791, 0.6059], ["Si", 0.8399, 0.1784, 0.606], ["C", 0.1717, 0.6773, 0.5914], ["C", 0.3389, 0.0091, 0.592], ["C", 0.1744, 0.1783, 0.5915], ["C", 0.339, 0.5105, 0.5924], ["C", 0.5044, 0.8434, 0.5918], ["C", 0.5051, 0.3405, 0.5919], ["C", 0.6723, 0.6753, 0.5913], ["C", 0.8394, 0.0106, 0.5923], ["C", 0.6717, 0.1751, 0.5916], ["C", 0.8389, 0.5097, 0.5922], ["C", 0.0062, 0.8436, 0.592], ["C", 0.0044, 0.3437, 0.591], ["Si", 0.1674, 0.6683, 0.5497], ["Si", 0.3341, 0.0013, 0.5498], ["Si", 0.168, 0.1687, 0.55], ["Si", 0.3345, 0.502, 0.5504], ["Si", 0.5007, 0.8349, 0.5501], ["Si", 0.5005, 0.3344, 0.55], ["Si", 0.6675, 0.6681, 0.55], ["Si", 0.8344, 0.0018, 0.5504], ["Si", 0.6673, 0.1675, 0.5498], ["Si", 0.834, 0.5015, 0.5499], ["Si", 0.0007, 0.835, 0.5502], ["Si", 0.0007, 0.3348, 0.5497], ["C", 0.1667, 0.5, 0.5359], ["C", 0.3333, 0.8333, 0.5359], ["C", 0.1667, 1.0, 0.5359], ["C", 0.3333, 0.3333, 0.5359], ["C", 0.5, 0.6667, 0.5359], ["C", 0.5, 0.1667, 0.5359], ["C", 0.6667, 0.5, 0.5359], ["C", 0.8333, 0.8333, 0.5359], ["C", 0.6667, 1.0, 0.5359], ["C", 0.8333, 0.3333, 0.5359], ["C", 0.0, 0.6667, 0.5359], ["C", 0.0, 0.1667, 0.5359], ["Si", 0.1667, 0.5, 0.494], ["Si", 0.3333, 0.8333, 0.494], ["Si", 0.1667, 1.0, 0.494], ["Si", 0.3333, 0.3333, 0.494], ["Si", 0.5, 0.6667, 0.494], ["Si", 0.5, 0.1667, 0.494], ["Si", 0.6667, 0.5, 0.494], ["Si", 0.8333, 0.8333, 0.494], ["Si", 0.6667, 1.0, 0.494], ["Si", 0.8333, 0.3333, 0.494], ["Si", 0.0, 0.6667, 0.494], ["Si", 0.0, 0.1667, 0.494], ["C", 0.1667, 0.6667, 0.4801], ["C", 0.3333, 0.0, 0.4801], ["C", 0.1667, 0.1667, 0.4801], ["C", 0.3333, 0.5, 0.4801], ["C", 0.5, 0.8333, 0.4801], ["C", 0.5, 0.3333, 0.4801], ["C", 0.6667, 0.6667, 0.4801], ["C", 0.8333, 0.0, 0.4801], ["C", 0.6667, 0.1667, 0.4801], ["C", 0.8333, 0.5, 0.4801], ["C", 0.0, 0.8333, 0.4801], ["C", 0.0, 0.3333, 0.4801], ["Si", 0.1667, 0.6667, 0.4384], ["Si", 0.3333, 0.0, 0.4384], ["Si", 0.1667, 0.1667, 0.4384], ["Si", 0.3333, 0.5, 0.4384], ["Si", 0.5, 0.8333, 0.4384], ["Si", 0.5, 0.3333, 0.4384], ["Si", 0.6667, 0.6667, 0.4384], ["Si", 0.8333, 0.0, 0.4384], ["Si", 0.6667, 0.1667, 0.4384], ["Si", 0.8333, 0.5, 0.4384], ["Si", 0.0, 0.8333, 0.4384], ["Si", 0.0, 0.3333, 0.4384], ["C", 1.0, 0.5, 0.4246], ["C", 0.1667, 0.8333, 0.4246], ["C", 0.0, 0.0, 0.4246], ["C", 0.1667, 0.3333, 0.4246], ["C", 0.3333, 0.6667, 0.4246], ["C", 0.3333, 0.1667, 0.4246], ["C", 0.5, 0.5, 0.4246], ["C", 0.6667, 0.8333, 0.4246], ["C", 0.5, 1.0, 0.4246], ["C", 0.6667, 0.3333, 0.4246], ["C", 0.8333, 0.6667, 0.4246], ["C", 0.8333, 0.1667, 0.4246], ["Si", 1.0, 0.5, 0.3828], ["Si", 0.1667, 0.8333, 0.3828], ["Si", 0.0, 0.0, 0.3828], ["Si", 0.1667, 0.3333, 0.3828], ["Si", 0.3333, 0.6667, 0.3828], ["Si", 0.3333, 0.1667, 0.3828], ["Si", 0.5, 0.5, 0.3828], ["Si", 0.6667, 0.8333, 0.3828], ["Si", 0.5, 1.0, 0.3828], ["Si", 0.6667, 0.3333, 0.3828], ["Si", 0.8333, 0.6667, 0.3828], ["Si", 0.8333, 0.1667, 0.3828], ["C", 0.1667, 0.6667, 0.3689], ["C", 0.3333, 0.0, 0.3689], ["C", 0.1667, 0.1667, 0.3689], ["C", 0.3333, 0.5, 0.3689], ["C", 0.5, 0.8333, 0.3689], ["C", 0.5, 0.3333, 0.3689], ["C", 0.6667, 0.6667, 0.3689], ["C", 0.8333, 0.0, 0.3689], ["C", 0.6667, 0.1667, 0.3689], ["C", 0.8333, 0.5, 0.3689], ["C", 0.0, 0.8333, 0.3689], ["C", 0.0, 0.3333, 0.3689], ["H", 0.1667, 0.6667, 0.3452], ["H", 0.3333, 0.0, 0.3452], ["H", 0.1667, 0.1667, 0.3452], ["H", 0.3333, 0.5, 0.3452], ["H", 0.5, 0.8333, 0.3452], ["H", 0.5, 0.3333, 0.3452], ["H", 0.6667, 0.6667, 0.3452], ["H", 0.8333, 0.0, 0.3452], ["H", 0.6667, 0.1667, 0.3452], ["H", 0.8333, 0.5, 0.3452], ["H", 0.0, 0.8333, 0.3452], ["H", 0.0, 0.3333, 0.3452], ["Si", 0.9943, 0.4902, 0.0005], ["Si", 0.154, 0.8235, 0.0012], ["Si", 0.0021, 0.0014, 0.9983], ["Si", 0.1645, 0.3299, 0.0007], ["Si", 0.327, 0.6609, 0.9991], ["Si", 0.3293, 0.1638, 0.0014], ["Si", 0.4996, 0.4921, 0.9985], ["Si", 0.6642, 0.8237, 0.9986], ["Si", 0.4926, 0.9916, 0.9964], ["Si", 0.6647, 0.3269, 0.0022], ["Si", 0.8309, 0.6627, 0.0008], ["Si", 0.8277, 0.1581, 0.9997], ["C", 0.1619, 0.6591, 0.0144], ["C", 0.3287, 0.9931, 0.0125], ["C", 0.1644, 0.1639, 0.015], ["C", 0.3343, 0.4985, 0.0128], ["C", 0.4975, 0.8287, 0.0116], ["C", 0.4985, 0.3291, 0.0148], ["C", 0.6622, 0.66, 0.0137], ["C", 0.8297, 0.9923, 0.0125], ["C", 0.66, 0.1564, 0.0137], ["C", 0.8319, 0.496, 0.0147], ["C", 0.9948, 0.832, 0.0144], ["C", 0.9954, 0.3261, 0.0144], ["Si", 0.1659, 0.6649, 0.0558], ["Si", 0.3334, 0.999, 0.055], ["Si", 0.1659, 0.1659, 0.0559], ["Si", 0.3341, 0.5003, 0.0551], ["Si", 0.4999, 0.8331, 0.0547], ["Si", 0.4997, 0.3332, 0.056], ["Si", 0.6656, 0.6656, 0.0554], ["Si", 0.8328, 0.9985, 0.0549], ["Si", 0.6647, 0.1638, 0.0554], ["Si", 0.8336, 0.4996, 0.056], ["Si", 0.9992, 0.8338, 0.0557], ["Si", 0.9991, 0.3321, 0.0557], ["C", 0.1667, 0.5, 0.0694], ["C", 0.3333, 0.8333, 0.0694], ["C", 0.1667, 1.0, 0.0694], ["C", 0.3333, 0.3333, 0.0694], ["C", 0.5, 0.6667, 0.0694], ["C", 0.5, 0.1667, 0.0694], ["C", 0.6667, 0.5, 0.0694], ["C", 0.8333, 0.8333, 0.0694], ["C", 0.6667, 1.0, 0.0694], ["C", 0.8333, 0.3333, 0.0694], ["C", 0.0, 0.6667, 0.0694], ["C", 0.0, 0.1667, 0.0694], ["Si", 0.1667, 0.5, 0.1112], ["Si", 0.3333, 0.8333, 0.1112], ["Si", 0.1667, 1.0, 0.1112], ["Si", 0.3333, 0.3333, 0.1112], ["Si", 0.5, 0.6667, 0.1112], ["Si", 0.5, 0.1667, 0.1112], ["Si", 0.6667, 0.5, 0.1112], ["Si", 0.8333, 0.8333, 0.1112], ["Si", 0.6667, 1.0, 0.1112], ["Si", 0.8333, 0.3333, 0.1112], ["Si", 0.0, 0.6667, 0.1112], ["Si", 0.0, 0.1667, 0.1112], ["C", 0.1667, 0.6667, 0.1251], ["C", 0.3333, 0.0, 0.1251], ["C", 0.1667, 0.1667, 0.1251], ["C", 0.3333, 0.5, 0.1251], ["C", 0.5, 0.8333, 0.1251], ["C", 0.5, 0.3333, 0.1251], ["C", 0.6667, 0.6667, 0.1251], ["C", 0.8333, 0.0, 0.1251], ["C", 0.6667, 0.1667, 0.1251], ["C", 0.8333, 0.5, 0.1251], ["C", 0.0, 0.8333, 0.1251], ["C", 0.0, 0.3333, 0.1251], ["Si", 0.1667, 0.6667, 0.1668], ["Si", 0.3333, 0.0, 0.1668], ["Si", 0.1667, 0.1667, 0.1668], ["Si", 0.3333, 0.5, 0.1668], ["Si", 0.5, 0.8333, 0.1668], ["Si", 0.5, 0.3333, 0.1668], ["Si", 0.6667, 0.6667, 0.1668], ["Si", 0.8333, 0.0, 0.1668], ["Si", 0.6667, 0.1667, 0.1668], ["Si", 0.8333, 0.5, 0.1668], ["Si", 0.0, 0.8333, 0.1668], ["Si", 0.0, 0.3333, 0.1668], ["C", 1.0, 0.5, 0.1806], ["C", 0.1667, 0.8333, 0.1806], ["C", 0.0, 0.0, 0.1806], ["C", 0.1667, 0.3333, 0.1806], ["C", 0.3333, 0.6667, 0.1806], ["C", 0.3333, 0.1667, 0.1806], ["C", 0.5, 0.5, 0.1806], ["C", 0.6667, 0.8333, 0.1806], ["C", 0.5, 1.0, 0.1806], ["C", 0.6667, 0.3333, 0.1806], ["C", 0.8333, 0.6667, 0.1806], ["C", 0.8333, 0.1667, 0.1806], ["Si", 1.0, 0.5, 0.2224], ["Si", 0.1667, 0.8333, 0.2224], ["Si", 0.0, 0.0, 0.2224], ["Si", 0.1667, 0.3333, 0.2224], ["Si", 0.3333, 0.6667, 0.2224], ["Si", 0.3333, 0.1667, 0.2224], ["Si", 0.5, 0.5, 0.2224], ["Si", 0.6667, 0.8333, 0.2224], ["Si", 0.5, 1.0, 0.2224], ["Si", 0.6667, 0.3333, 0.2224], ["Si", 0.8333, 0.6667, 0.2224], ["Si", 0.8333, 0.1667, 0.2224], ["C", 0.1667, 0.6667, 0.2364], ["C", 0.3333, 0.0, 0.2364], ["C", 0.1667, 0.1667, 0.2364], ["C", 0.3333, 0.5, 0.2364], ["C", 0.5, 0.8333, 0.2364], ["C", 0.5, 0.3333, 0.2364], ["C", 0.6667, 0.6667, 0.2364], ["C", 0.8333, 0.0, 0.2364], ["C", 0.6667, 0.1667, 0.2364], ["C", 0.8333, 0.5, 0.2364], ["C", 0.0, 0.8333, 0.2364], ["C", 0.0, 0.3333, 0.2364], ["H", 0.1667, 0.6667, 0.26], ["H", 0.3333, 0.0, 0.26], ["H", 0.1667, 0.1667, 0.26], ["H", 0.3333, 0.5, 0.26], ["H", 0.5, 0.8333, 0.26], ["H", 0.5, 0.3333, 0.26], ["H", 0.6667, 0.6667, 0.26], ["H", 0.8333, 0.0, 0.26], ["H", 0.6667, 0.1667, 0.26], ["H", 0.8333, 0.5, 0.26], ["H", 0.0, 0.8333, 0.26], ["H", 0.0, 0.3333, 0.26], ["Si", 0.6803, 0.6434, 0.9463], ["Al", 0.3485, 0.8445, 0.7137], ["N", 0.6412, 0.3746, 0.8718], ["Si", 0.234, 0.0677, 0.8228], ["N", 0.4273, 0.6611, 0.7967], ["N", 0.6911, 0.2033, 0.6975], ["Al", 0.0272, 0.7239, 0.7132], ["Al", 0.7109, 0.2181, 0.7747], ["N", 0.9383, 0.3959, 0.8529], ["N", 0.5268, 0.4846, 0.9593], ["N", 0.0141, 0.8826, 0.8824], ["N", 0.3551, 0.8296, 0.7566], ["N", 0.1868, 0.8542, 0.6461], ["Si", 0.4979, 0.8102, 0.7725], ["Al", 0.1619, 0.4783, 0.9446], ["Si", 0.5062, 0.3091, 0.95], ["Al", 0.6985, 0.5345, 0.7141], ["Si", 0.2769, 0.8112, 0.9486], ["N", 0.9797, 0.4727, 0.961], ["N", 0.3111, 0.665, 0.9589], ["N", 0.2301, 0.2304, 0.8064], ["Al", 0.8159, 0.8183, 0.8891], ["Al", 0.8667, 0.7912, 0.83], ["N", 0.3539, 0.028, 0.7004], ["N", 0.8156, 0.1561, 0.9617], ["N", 0.5008, 0.8346, 0.6987], ["N", 0.8608, 0.6168, 0.8409], ["N", 0.0403, 0.9618, 0.8162], ["N", 0.5861, 0.0706, 0.891], ["Si", 0.2237, 0.2509, 0.7685], ["N", 0.0562, 0.5656, 0.7947], ["N", 0.605, 0.993, 0.7837], ["Si", 0.6854, 0.189, 0.6607], ["N", 0.2649, 0.8406, 0.9111], ["Al", 0.7547, 0.9965, 0.8057], ["N", 0.3895, 0.4357, 0.872], ["Al", 0.8505, 0.5236, 0.6602], ["N", 0.1498, 0.3377, 0.6431], ["N", 0.7584, 0.8143, 0.798], ["N", 0.7226, 0.294, 0.8118], ["Al", 0.5114, 0.8443, 0.6592], ["N", 0.3326, 0.7, 0.6441], ["Al", 0.1735, 0.1936, 0.6601], ["N", 0.6664, 0.8054, 0.9583], ["Al", 0.583, 0.6612, 0.8169], ["N", 0.828, 0.6605, 0.9632], ["N", 0.1772, 0.7056, 0.6977], ["Si", 0.3452, 0.0191, 0.6614], ["Al", 0.1629, 0.0493, 0.7147], ["N", 0.0298, 0.0248, 0.6438], ["Si", 0.1795, 0.1894, 0.9487], ["N", 0.6952, 0.6401, 0.9082], ["N", 0.7682, 0.067, 0.8432], ["N", 0.8397, 0.9907, 0.9033], ["Al", 0.6958, 0.4277, 0.832], ["N", 0.5551, 0.4622, 0.8136], ["Si", 0.5226, 0.6993, 0.7117], ["Al", 0.5591, 0.385, 0.7739], ["Al", 0.9009, 0.5541, 0.7681], ["Al", 0.0448, 0.0727, 0.8885], ["N", 0.8682, 0.3697, 0.7539], ["N", 0.5401, 0.3595, 0.7009], ["Al", 0.6692, 0.6806, 0.6592], ["N", 0.4801, 0.7485, 0.8996], ["N", 0.0908, 0.2222, 0.862], ["Al", 0.7917, 0.5595, 0.883], ["Al", 0.443, 0.0256, 0.9169], ["N", 0.9676, 0.6188, 0.9045], ["Al", 0.0455, 0.1655, 0.8241], ["Al", 0.428, 0.278, 0.8826], ["Al", 0.1632, 0.3819, 0.7149], ["N", 0.0232, 0.8805, 0.7003], ["N", 0.1997, 0.2145, 0.9113], ["Al", 0.9819, 0.4467, 0.8911], ["N", 0.3338, 0.1884, 0.9638], ["Al", 0.0168, 0.3804, 0.7778], ["Si", 0.6535, 0.2508, 0.8948], ["Al", 0.5002, 0.7865, 0.9397], ["Al", 0.859, 0.3599, 0.7128], ["Al", 0.8455, 0.0126, 0.944], ["Al", 0.1891, 0.748, 0.7802], ["Al", 0.5305, 0.1902, 0.7154], ["N", 0.6816, 0.3444, 0.6452], ["N", 0.8416, 0.2092, 0.644], ["N", 0.3465, 0.1744, 0.6462], ["N", 0.685, 0.7454, 0.8551], ["Al", 0.4378, 0.0187, 0.7754], ["N", 0.926, 0.211, 0.8014], ["Si", 0.2078, 0.3481, 0.8864], ["N", 0.3449, 0.1641, 0.8502], ["N", 0.7246, 0.5521, 0.7575], ["Si", 0.0981, 0.9329, 0.7778], ["N", 0.2117, 0.2338, 0.7006], ["Al", 0.2917, 0.6969, 0.8876], ["N", 0.3983, 0.3693, 0.757], ["N", 0.0104, 0.3591, 0.6949], ["Si", 0.1, 0.7799, 0.8867], ["N", 0.359, 0.534, 0.7169], ["N", 0.4948, 0.2275, 0.9162], ["N", 0.2637, 0.961, 0.7967], ["Si", 0.8124, 0.3074, 0.9492], ["N", 0.1728, 0.3349, 0.9632], ["N", 0.167, 0.7102, 0.8603], ["N", 0.0179, 0.0345, 0.9606], ["N", 0.6606, 0.8334, 0.6432], ["Al", 0.3917, 0.3759, 0.7148], ["Si", 0.184, 0.6873, 0.6609], ["Al", 0.3788, 0.3451, 0.8325], ["N", 0.0213, 0.5235, 0.6452], ["Al", 0.3712, 0.534, 0.7603], ["N", 0.8472, 0.6856, 0.6451], ["N", 0.5407, 0.2017, 0.7584], ["N", 0.5137, 0.0291, 0.6465], ["N", 0.6609, 0.3141, 0.9644], ["N", 0.5689, 0.7364, 0.7487], ["Al", 0.6913, 0.9894, 0.8788], ["Al", 0.0191, 0.5778, 0.8351], ["Al", 0.5404, 0.6268, 0.8831], ["Si", 0.0088, 0.3478, 0.6582], ["Si", 0.8346, 0.2473, 0.8316], ["N", 0.8653, 0.5403, 0.7016], ["N", 0.1305, 0.796, 0.9641], ["N", 0.4575, 0.9495, 0.956], ["N", 0.0384, 0.7643, 0.7598], ["N", 0.1619, 0.3708, 0.7585], ["Al", 0.9695, 0.6414, 0.9455], ["N", 0.8152, 0.3254, 0.9126], ["N", 0.1419, 0.0748, 0.755], ["Al", 0.0023, 0.8628, 0.6611], ["Al", 0.7243, 0.7265, 0.7614], ["Al", 0.5168, 0.3513, 0.6598], ["N", 0.1694, 0.4803, 0.9028], ["N", 0.659, 0.6712, 0.6997], ["N", 0.5216, 0.5074, 0.6439]]}, "structure_after_r2scan": {"lattice_angstrom": [[9.228, 5.328, 0.0], [-9.228, 5.328, 0.0], [0.0, 0.0, 45.278]], "sites_fractional": [["Si", 0.0067, 0.5088, 0.6045], ["Si", 0.1716, 0.8414, 0.6054], ["Si", 0.0063, 0.0104, 0.6066], ["Si", 0.1689, 0.3413, 0.6053], ["Si", 0.3361, 0.6744, 0.6063], ["Si", 0.337, 0.1725, 0.6054], ["Si", 0.5048, 0.5064, 0.6066], ["Si", 0.6699, 0.8388, 0.606], ["Si", 0.5049, 0.0076, 0.6051], ["Si", 0.6712, 0.3394, 0.6051], ["Si", 0.8374, 0.6757, 0.6056], ["Si", 0.8379, 0.175, 0.6055], ["C", 0.17, 0.6742, 0.5912], ["C", 0.3373, 0.0061, 0.5919], ["C", 0.1726, 0.1752, 0.5914], ["C", 0.3374, 0.5074, 0.5923], ["C", 0.503, 0.8405, 0.5916], ["C", 0.5033, 0.3374, 0.5917], ["C", 0.6708, 0.6724, 0.5911], ["C", 0.8375, 0.0073, 0.5922], ["C", 0.6698, 0.1722, 0.5914], ["C", 0.8374, 0.5066, 0.5921], ["C", 0.0045, 0.8405, 0.5919], ["C", 0.0029, 0.3408, 0.5908], ["Si", 0.167, 0.6678, 0.5496], ["Si", 0.3338, 0.0008, 0.5497], ["Si", 0.1679, 0.1683, 0.5499], ["Si", 0.3343, 0.5014, 0.5503], ["Si", 0.5005, 0.8344, 0.55], ["Si", 0.5001, 0.3338, 0.5499], ["Si", 0.6674, 0.6676, 0.5499], ["Si", 0.8341, 0.0012, 0.5503], ["Si", 0.6669, 0.167, 0.5496], ["Si", 0.8338, 0.501, 0.5498], ["Si", 0.0004, 0.8344, 0.55], ["Si", 0.0005, 0.3344, 0.5495], ["C", 0.1667, 0.5, 0.5359], ["C", 0.3333, 0.8333, 0.5359], ["C", 0.1667, 1.0, 0.5359], ["C", 0.3333, 0.3333, 0.5359], ["C", 0.5, 0.6667, 0.5359], ["C", 0.5, 0.1667, 0.5359], ["C", 0.6667, 0.5, 0.5359], ["C", 0.8333, 0.8333, 0.5359], ["C", 0.6667, 1.0, 0.5359], ["C", 0.8333, 0.3333, 0.5359], ["C", 0.0, 0.6667, 0.5359], ["C", 0.0, 0.1667, 0.5359], ["Si", 0.1667, 0.5, 0.494], ["Si", 0.3333, 0.8333, 0.494], ["Si", 0.1667, 1.0, 0.494], ["Si", 0.3333, 0.3333, 0.494], ["Si", 0.5, 0.6667, 0.494], ["Si", 0.5, 0.1667, 0.494], ["Si", 0.6667, 0.5, 0.494], ["Si", 0.8333, 0.8333, 0.494], ["Si", 0.6667, 1.0, 0.494], ["Si", 0.8333, 0.3333, 0.494], ["Si", 0.0, 0.6667, 0.494], ["Si", 0.0, 0.1667, 0.494], ["C", 0.1667, 0.6667, 0.4801], ["C", 0.3333, 0.0, 0.4801], ["C", 0.1667, 0.1667, 0.4801], ["C", 0.3333, 0.5, 0.4801], ["C", 0.5, 0.8333, 0.4801], ["C", 0.5, 0.3333, 0.4801], ["C", 0.6667, 0.6667, 0.4801], ["C", 0.8333, 0.0, 0.4801], ["C", 0.6667, 0.1667, 0.4801], ["C", 0.8333, 0.5, 0.4801], ["C", 0.0, 0.8333, 0.4801], ["C", 0.0, 0.3333, 0.4801], ["Si", 0.1667, 0.6667, 0.4384], ["Si", 0.3333, 0.0, 0.4384], ["Si", 0.1667, 0.1667, 0.4384], ["Si", 0.3333, 0.5, 0.4384], ["Si", 0.5, 0.8333, 0.4384], ["Si", 0.5, 0.3333, 0.4384], ["Si", 0.6667, 0.6667, 0.4384], ["Si", 0.8333, 0.0, 0.4384], ["Si", 0.6667, 0.1667, 0.4384], ["Si", 0.8333, 0.5, 0.4384], ["Si", 0.0, 0.8333, 0.4384], ["Si", 0.0, 0.3333, 0.4384], ["C", 1.0, 0.5, 0.4246], ["C", 0.1667, 0.8333, 0.4246], ["C", 0.0, 0.0, 0.4246], ["C", 0.1667, 0.3333, 0.4246], ["C", 0.3333, 0.6667, 0.4246], ["C", 0.3333, 0.1667, 0.4246], ["C", 0.5, 0.5, 0.4246], ["C", 0.6667, 0.8333, 0.4246], ["C", 0.5, 1.0, 0.4246], ["C", 0.6667, 0.3333, 0.4246], ["C", 0.8333, 0.6667, 0.4246], ["C", 0.8333, 0.1667, 0.4246], ["Si", 1.0, 0.5, 0.3828], ["Si", 0.1667, 0.8333, 0.3828], ["Si", 0.0, 0.0, 0.3828], ["Si", 0.1667, 0.3333, 0.3828], ["Si", 0.3333, 0.6667, 0.3828], ["Si", 0.3333, 0.1667, 0.3828], ["Si", 0.5, 0.5, 0.3828], ["Si", 0.6667, 0.8333, 0.3828], ["Si", 0.5, 1.0, 0.3828], ["Si", 0.6667, 0.3333, 0.3828], ["Si", 0.8333, 0.6667, 0.3828], ["Si", 0.8333, 0.1667, 0.3828], ["C", 0.1667, 0.6667, 0.3689], ["C", 0.3333, 0.0, 0.3689], ["C", 0.1667, 0.1667, 0.3689], ["C", 0.3333, 0.5, 0.3689], ["C", 0.5, 0.8333, 0.3689], ["C", 0.5, 0.3333, 0.3689], ["C", 0.6667, 0.6667, 0.3689], ["C", 0.8333, 0.0, 0.3689], ["C", 0.6667, 0.1667, 0.3689], ["C", 0.8333, 0.5, 0.3689], ["C", 0.0, 0.8333, 0.3689], ["C", 0.0, 0.3333, 0.3689], ["H", 0.1667, 0.6667, 0.3452], ["H", 0.3333, 0.0, 0.3452], ["H", 0.1667, 0.1667, 0.3452], ["H", 0.3333, 0.5, 0.3452], ["H", 0.5, 0.8333, 0.3452], ["H", 0.5, 0.3333, 0.3452], ["H", 0.6667, 0.6667, 0.3452], ["H", 0.8333, 0.0, 0.3452], ["H", 0.6667, 0.1667, 0.3452], ["H", 0.8333, 0.5, 0.3452], ["H", 0.0, 0.8333, 0.3452], ["H", 0.0, 0.3333, 0.3452], ["Si", 0.9928, 0.4881, 0.0005], ["Si", 0.1521, 0.821, 0.0008], ["Si", 0.0005, 0.9992, 0.9984], ["Si", 0.1627, 0.3277, 0.0005], ["Si", 0.3253, 0.6588, 0.999], ["Si", 0.3275, 0.1616, 0.0011], ["Si", 0.4979, 0.4899, 0.9984], ["Si", 0.6628, 0.8216, 0.9985], ["Si", 0.4909, 0.9896, 0.9962], ["Si", 0.6633, 0.3253, 0.0019], ["Si", 0.8297, 0.661, 0.0005], ["Si", 0.8264, 0.156, 0.9996], ["C", 0.1609, 0.6574, 0.0142], ["C", 0.3271, 0.9913, 0.0122], ["C", 0.1631, 0.1622, 0.0149], ["C", 0.3327, 0.4966, 0.0126], ["C", 0.4962, 0.8268, 0.0113], ["C", 0.497, 0.327, 0.0146], ["C", 0.6611, 0.6583, 0.0135], ["C", 0.8281, 0.9903, 0.0126], ["C", 0.6591, 0.1554, 0.0135], ["C", 0.8306, 0.4945, 0.0145], ["C", 0.9937, 0.83, 0.0143], ["C", 0.9942, 0.3243, 0.0143], ["Si", 0.1656, 0.6644, 0.0557], ["Si", 0.3329, 0.9986, 0.0549], ["Si", 0.1656, 0.1656, 0.0559], ["Si", 0.3339, 0.5, 0.0551], ["Si", 0.4996, 0.8326, 0.0547], ["Si", 0.4996, 0.3328, 0.0559], ["Si", 0.6654, 0.6653, 0.0554], ["Si", 0.8325, 0.998, 0.055], ["Si", 0.6645, 0.1636, 0.0553], ["Si", 0.8334, 0.4993, 0.0559], ["Si", 0.999, 0.8334, 0.0556], ["Si", 0.9988, 0.3317, 0.0557], ["C", 0.1667, 0.5, 0.0694], ["C", 0.3333, 0.8333, 0.0694], ["C", 0.1667, 1.0, 0.0694], ["C", 0.3333, 0.3333, 0.0694], ["C", 0.5, 0.6667, 0.0694], ["C", 0.5, 0.1667, 0.0694], ["C", 0.6667, 0.5, 0.0694], ["C", 0.8333, 0.8333, 0.0694], ["C", 0.6667, 1.0, 0.0694], ["C", 0.8333, 0.3333, 0.0694], ["C", 0.0, 0.6667, 0.0694], ["C", 0.0, 0.1667, 0.0694], ["Si", 0.1667, 0.5, 0.1112], ["Si", 0.3333, 0.8333, 0.1112], ["Si", 0.1667, 1.0, 0.1112], ["Si", 0.3333, 0.3333, 0.1112], ["Si", 0.5, 0.6667, 0.1112], ["Si", 0.5, 0.1667, 0.1112], ["Si", 0.6667, 0.5, 0.1112], ["Si", 0.8333, 0.8333, 0.1112], ["Si", 0.6667, 1.0, 0.1112], ["Si", 0.8333, 0.3333, 0.1112], ["Si", 0.0, 0.6667, 0.1112], ["Si", 0.0, 0.1667, 0.1112], ["C", 0.1667, 0.6667, 0.1251], ["C", 0.3333, 0.0, 0.1251], ["C", 0.1667, 0.1667, 0.1251], ["C", 0.3333, 0.5, 0.1251], ["C", 0.5, 0.8333, 0.1251], ["C", 0.5, 0.3333, 0.1251], ["C", 0.6667, 0.6667, 0.1251], ["C", 0.8333, 0.0, 0.1251], ["C", 0.6667, 0.1667, 0.1251], ["C", 0.8333, 0.5, 0.1251], ["C", 0.0, 0.8333, 0.1251], ["C", 0.0, 0.3333, 0.1251], ["Si", 0.1667, 0.6667, 0.1668], ["Si", 0.3333, 0.0, 0.1668], ["Si", 0.1667, 0.1667, 0.1668], ["Si", 0.3333, 0.5, 0.1668], ["Si", 0.5, 0.8333, 0.1668], ["Si", 0.5, 0.3333, 0.1668], ["Si", 0.6667, 0.6667, 0.1668], ["Si", 0.8333, 0.0, 0.1668], ["Si", 0.6667, 0.1667, 0.1668], ["Si", 0.8333, 0.5, 0.1668], ["Si", 0.0, 0.8333, 0.1668], ["Si", 0.0, 0.3333, 0.1668], ["C", 1.0, 0.5, 0.1806], ["C", 0.1667, 0.8333, 0.1806], ["C", 0.0, 0.0, 0.1806], ["C", 0.1667, 0.3333, 0.1806], ["C", 0.3333, 0.6667, 0.1806], ["C", 0.3333, 0.1667, 0.1806], ["C", 0.5, 0.5, 0.1806], ["C", 0.6667, 0.8333, 0.1806], ["C", 0.5, 1.0, 0.1806], ["C", 0.6667, 0.3333, 0.1806], ["C", 0.8333, 0.6667, 0.1806], ["C", 0.8333, 0.1667, 0.1806], ["Si", 1.0, 0.5, 0.2224], ["Si", 0.1667, 0.8333, 0.2224], ["Si", 0.0, 0.0, 0.2224], ["Si", 0.1667, 0.3333, 0.2224], ["Si", 0.3333, 0.6667, 0.2224], ["Si", 0.3333, 0.1667, 0.2224], ["Si", 0.5, 0.5, 0.2224], ["Si", 0.6667, 0.8333, 0.2224], ["Si", 0.5, 1.0, 0.2224], ["Si", 0.6667, 0.3333, 0.2224], ["Si", 0.8333, 0.6667, 0.2224], ["Si", 0.8333, 0.1667, 0.2224], ["C", 0.1667, 0.6667, 0.2364], ["C", 0.3333, 0.0, 0.2364], ["C", 0.1667, 0.1667, 0.2364], ["C", 0.3333, 0.5, 0.2364], ["C", 0.5, 0.8333, 0.2364], ["C", 0.5, 0.3333, 0.2364], ["C", 0.6667, 0.6667, 0.2364], ["C", 0.8333, 0.0, 0.2364], ["C", 0.6667, 0.1667, 0.2364], ["C", 0.8333, 0.5, 0.2364], ["C", 0.0, 0.8333, 0.2364], ["C", 0.0, 0.3333, 0.2364], ["H", 0.1667, 0.6667, 0.26], ["H", 0.3333, 0.0, 0.26], ["H", 0.1667, 0.1667, 0.26], ["H", 0.3333, 0.5, 0.26], ["H", 0.5, 0.8333, 0.26], ["H", 0.5, 0.3333, 0.26], ["H", 0.6667, 0.6667, 0.26], ["H", 0.8333, 0.0, 0.26], ["H", 0.6667, 0.1667, 0.26], ["H", 0.8333, 0.5, 0.26], ["H", 0.0, 0.8333, 0.26], ["H", 0.0, 0.3333, 0.26], ["Si", 0.6785, 0.6405, 0.9461], ["Al", 0.3442, 0.8366, 0.7134], ["N", 0.6405, 0.3687, 0.8715], ["Si", 0.231, 0.06, 0.8225], ["N", 0.4216, 0.6514, 0.7966], ["N", 0.6865, 0.1971, 0.697], ["Al", 0.0218, 0.7156, 0.7129], ["Al", 0.7052, 0.2095, 0.7744], ["N", 0.9355, 0.3884, 0.8526], ["N", 0.5254, 0.4821, 0.9591], ["N", 0.0094, 0.8759, 0.8821], ["N", 0.3497, 0.8208, 0.7564], ["N", 0.184, 0.8491, 0.6458], ["Si", 0.492, 0.8012, 0.7726], ["Al", 0.1586, 0.4737, 0.9442], ["Si", 0.5033, 0.3064, 0.9498], ["Al", 0.694, 0.5264, 0.714], ["Si", 0.2737, 0.806, 0.9483], ["N", 0.9768, 0.4682, 0.9607], ["N", 0.3085, 0.661, 0.9584], ["N", 0.2263, 0.222, 0.806], ["Al", 0.8111, 0.8122, 0.8888], ["Al", 0.8617, 0.782, 0.8298], ["N", 0.3498, 0.0203, 0.6999], ["N", 0.813, 0.1516, 0.9615], ["N", 0.4957, 0.8258, 0.6984], ["N", 0.8575, 0.6083, 0.8402], ["N", 0.0362, 0.9541, 0.8158], ["N", 0.5809, 0.0658, 0.8911], ["Si", 0.2188, 0.2422, 0.7681], ["N", 0.051, 0.557, 0.7941], ["N", 0.6012, 0.9844, 0.7831], ["Si", 0.6821, 0.1839, 0.6602], ["N", 0.2619, 0.8359, 0.9107], ["Al", 0.7491, 0.9871, 0.8058], ["N", 0.3863, 0.4277, 0.8718], ["Al", 0.8468, 0.5175, 0.6599], ["N", 0.1459, 0.3311, 0.6428], ["N", 0.7532, 0.8046, 0.7977], ["N", 0.7189, 0.2861, 0.8115], ["Al", 0.5084, 0.8389, 0.6591], ["N", 0.3298, 0.6967, 0.6437], ["Al", 0.1695, 0.1871, 0.6598], ["N", 0.6648, 0.8027, 0.958], ["Al", 0.5773, 0.651, 0.8168], ["N", 0.8264, 0.658, 0.9628], ["N", 0.1726, 0.6981, 0.6974], ["Si", 0.342, 0.0132, 0.6611], ["Al", 0.1585, 0.0411, 0.7144], ["N", 0.0279, 0.0187, 0.6435], ["Si", 0.1753, 0.1851, 0.9488], ["N", 0.6924, 0.6344, 0.908], ["N", 0.7591, 0.0576, 0.8433], ["N", 0.8342, 0.9839, 0.9031], ["Al", 0.6919, 0.4199, 0.8315], ["N", 0.5503, 0.4531, 0.8131], ["Si", 0.5166, 0.6896, 0.7115], ["Al", 0.5536, 0.3753, 0.7736], ["Al", 0.8949, 0.5446, 0.7682], ["Al", 0.0383, 0.0655, 0.8886], ["N", 0.8627, 0.36, 0.7537], ["N", 0.535, 0.3515, 0.7006], ["Al", 0.6673, 0.676, 0.659], ["N", 0.4788, 0.7449, 0.8988], ["N", 0.0876, 0.2143, 0.8616], ["Al", 0.7895, 0.5548, 0.8823], ["Al", 0.4379, 0.0225, 0.917], ["N", 0.9644, 0.612, 0.9041], ["Al", 0.0419, 0.1554, 0.8239], ["Al", 0.4313, 0.2745, 0.8814], ["Al", 0.1574, 0.3714, 0.7146], ["N", 0.0194, 0.8726, 0.6999], ["N", 0.1909, 0.2066, 0.9115], ["Al", 0.9793, 0.4397, 0.8907], ["N", 0.3309, 0.1864, 0.9635], ["Al", 0.0112, 0.3703, 0.7776], ["Si", 0.6517, 0.2461, 0.8949], ["Al", 0.4979, 0.7832, 0.9392], ["Al", 0.8546, 0.3519, 0.7126], ["Al", 0.8417, 0.0067, 0.944], ["Al", 0.183, 0.74, 0.7799], ["Al", 0.5259, 0.1821, 0.7151], ["N", 0.6781, 0.3391, 0.6448], ["N", 0.8384, 0.2062, 0.6435], ["N", 0.3437, 0.1689, 0.6459], ["N", 0.6814, 0.7331, 0.8546], ["Al", 0.4337, 0.0095, 0.7753], ["N", 0.9218, 0.201, 0.8016], ["Si", 0.2042, 0.3397, 0.8862], ["N", 0.3447, 0.1583, 0.8494], ["N", 0.7195, 0.5421, 0.7571], ["Si", 0.093, 0.9245, 0.7776], ["N", 0.2068, 0.2253, 0.7002], ["Al", 0.2894, 0.6922, 0.8869], ["N", 0.3932, 0.36, 0.7566], ["N", 0.0053, 0.3499, 0.6946], ["Si", 0.0962, 0.7737, 0.8865], ["N", 0.3528, 0.524, 0.7165], ["N", 0.4918, 0.2245, 0.9159], ["N", 0.2592, 0.9528, 0.7963], ["Si", 0.8098, 0.3026, 0.9491], ["N", 0.1697, 0.3315, 0.963], ["N", 0.1632, 0.7048, 0.86], ["N", 0.0146, 0.0307, 0.9606], ["N", 0.6561, 0.8267, 0.643], ["Al", 0.3864, 0.367, 0.7146], ["Si", 0.1808, 0.6817, 0.6606], ["Al", 0.3746, 0.3376, 0.832], ["N", 0.0185, 0.5184, 0.6449], ["Al", 0.3654, 0.525, 0.7598], ["N", 0.845, 0.6805, 0.6448], ["N", 0.5349, 0.1917, 0.758], ["N", 0.5106, 0.0238, 0.6462], ["N", 0.659, 0.3113, 0.9638], ["N", 0.561, 0.725, 0.7487], ["Al", 0.6841, 0.9831, 0.8791], ["Al", 0.0151, 0.5698, 0.8348], ["Al", 0.5373, 0.62, 0.8829], ["Si", 0.0059, 0.3424, 0.658], ["Si", 0.8302, 0.2388, 0.8315], ["N", 0.8606, 0.5321, 0.7011], ["N", 0.1274, 0.7906, 0.9636], ["N", 0.4534, 0.9452, 0.9555], ["N", 0.0323, 0.7563, 0.7598], ["N", 0.1556, 0.3602, 0.758], ["Al", 0.9657, 0.6349, 0.9453], ["N", 0.8134, 0.3194, 0.9124], ["N", 0.1378, 0.0662, 0.7547], ["Al", 0.0006, 0.8568, 0.6607], ["Al", 0.7161, 0.714, 0.7615], ["Al", 0.5131, 0.3457, 0.6596], ["N", 0.1671, 0.4749, 0.9023], ["N", 0.6545, 0.6634, 0.6996], ["N", 0.5211, 0.5028, 0.6436]]}, "definitions": "The barrier for holes is the channel's valence edge less the insulator's, and that for electrons is the insulator's conduction edge less the channel's. By our own rule, the glass's valence edge passes over one filled level for every 20 anions, which in oxides usually puts it 0.2 to 0.7 eV under the highest, and with nitrogen can put it further. Its conduction edge passes over up to as many empty levels that are spread over fewer than ten atoms.", "run_times": ["r²SCAN and HSE06 on the channel's crystal (8 atoms): 8 s on 16 vCPUs (Intel Xeon).", "melt, quench and vibrations of the glass with PET-MAD, 6 runs (147 atoms): 3,031 to 4,917 s each on 4 vCPUs (AMD EPYC, Intel Xeon).", "r²SCAN relaxation of the glass in the DFT code, 6 runs (147 atoms): 111 to 225 s each on 16 vCPUs (AMD EPYC, Intel Xeon).", "levels of the glass in the DFT code, once with HSE06 and twice with dielectric-dependent PBE0, 6 runs (147 atoms): 266 to 1,274 s each on 16 vCPUs (Intel Xeon).", "melt and quench of the insulator on the channel with PET-MAD, 10 runs (302 atoms): 740 to 1,794 s each on 16 vCPUs (AMD EPYC, Intel Xeon).", "r²SCAN relaxation of the stack in the DFT code, 10 runs (398 atoms): 158 to 605 s each on 16 vCPUs (AMD EPYC, Intel Xeon)."]}